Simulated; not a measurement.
{"step": "Zr(CH3CH(CH2)CH3)Cp2Cl* + H* → ZrCp2Cl* + CH3CH(CH3)CH3*", "abbreviations": {"CH3CH(CH2)CH3": "isobutyl, C4H9", "Cp": "cyclopentadienyl, C5H5"}, "face": "D0₂₃-ZrAl₃(110)", "about": "Part of a network of reactions for the thermal atomic layer deposition of ZrAl3 on itself. The slab was cut from the crystal at rev-vdW-DF2's lattice (a = 4.007, c = 17.296 Å), and is 8.6 Å thick, with its lowest 57% of atoms held and Al outermost. In rev-vdW-DF2 it had the lowest surface energy of 26 endings of 5 low-index faces that aren't polar, each in its smallest cell, at chemical potentials midway between those of the film's equilibria with its two neighbouring solids. In rev-vdW-DF2's tests of this slab with Cl, CO and an adatom, a finer k-mesh than the energies' moved an energy of adsorption by up to 0.03 eV (1.9%), a wider cell (where the site was the same) by 0.01 eV (0.7%), and more held layers by 0.05 eV (3.6%), where the percentages are of those energies' mean size. The film is taken to be this form of the crystal, though it may grow in another, or be amorphous.", "method": "Plane-wave PAW DFT in our DFT code. rev-vdW-DF2 made the structures and vibrations, from starts that learned potentials proposed, and r²SCAN+rVV10, optB88-vdW and RPBE are single points on those structures. optB88-vdW is close kin to rev-vdW-DF2, so their agreement shows little, and RPBE has no dispersion, so it binds large fragments too weakly. A star marks what is adsorbed. Each fragment is alone in its cell on a clean face, where a film that grows is crowded and rough. Energies are electronic, with no zero-point energy unless they say so. The slab is Al110Zr30, with its lowest 80 atoms held, in a cell of 2.45 nm² by 30 Å, with a dipole correction. Its k-mesh is 2×2 shifted for structures and 2×2 shifted for energies, which are extrapolated from a Gaussian smearing of 0.2 eV. Each energy had a search for lower electronic states. rev-vdW-DF2's also tested for a magnet, and the other methods have spin only where it found one. Wavenumbers are with the slab held still, so by the reduced mass the stretch of a bond to one of its atoms is too low, by up to about half where that atom is much the lighter. Reactants and products are each at their lowest found, and apart, from runs that aren't among those timed here. Atoms count as bonded within 1.22 times the sum of their covalent radii plus 0.1 Å, and hollows of different stacking aren't told apart.", "search": "The learned potential PET-MAD began 36 scans and 80 guesses with the bonds half made, and refined the lowest, which it also tried at 24 other places. Another learned potential climbed from 32 copies of the lowest tops. DFT tried 2 of the lowest paths, and a lower one may exist. Moves between sites and conformers are taken to be faster than the step. One calculator jumped between all these structures, which is the likely cause of any warning on its trajectory's energy.", "known_errors": ["Against 15 barriers of small molecules on Ru, Rh, Ir and NiAl, derived from measurements (three are those of functionals that match molecular beams, one of them RPBE), the mean absolute error was 0.41 eV (46% of the mean size) in rev-vdW-DF2, 0.50 (55%) in r²SCAN+rVV10, 0.35 (39%) in optB88-vdW and 0.16 (18%) in RPBE. On average rev-vdW-DF2 put the 7 from the gas 0.56 eV (77%) too low, the 5 splittings on the surface 0.29 eV (31%) too low and the 3 recombinations 0.28 eV (22%) too high. In rev-vdW-DF2, 29 differences between them of over 0.2 eV (0.87 on average) were 58% off, and 86% had the right sign. So rev-vdW-DF2 missed our pass mark (0.2 eV and 25%, with differences under 50% off and 85% right in sign). RPBE met it. Trends between faces are barely tested. No measured case had a halogen, a precursor or a large ligand, or was on Mo or a silicide.", "In all 26 whole reactions that were checked against tabulated enthalpies (of metal halides, carbonyls and RuO₄), all four methods put the way from the gaseous precursor to the film too far uphill, by a mean 1.6 to 1.9 eV a molecule (47% to 57% of the mean size). Their spread doesn't show this error, and how it's shared among the steps is unknown.", "A random 162 steps were searched again on PET-MAD alone, about three times as hard and from another seed. In rev-vdW-DF2 its top was over 0.1 eV lower (about 14% of a typical barrier) in 24, and that much higher in 11. Only 10 of the lower ones were converged saddles that lead to the products, and those were at most 0.5 eV lower.", "As a test of the program alone, VASP made r²SCAN+rVV10 single points on the same structures for 1099 steps of smaller fragments without spin. Its barriers differed from our DFT code's by a mean 0.004 eV (0.6% of their mean size), and by at most 0.03."], "outcome": "The top is a saddle that was converged on DFT's forces, with a negative curvature along its mode. DFT relaxations from its two sides gave the structures before and after it. Those could stop at 0.05 eV/Å, so either may be a shelf and no true minimum. It's the highest point of a path of several stages, not all of which DFT followed.", "top_above_the_reactants_eV": {"rev-vdW-DF2": 1.31, "r²SCAN+rVV10": 1.39, "optB88-vdW": 1.38, "RPBE": 1.39, "range": "0.08 eV, 6% of their mean size (0.08 eV without RPBE)"}, "reaction_energy_eV": {"rev-vdW-DF2": -0.96, "r²SCAN+rVV10": -0.87, "optB88-vdW": -0.91, "RPBE": -1.0, "range": "0.13 eV, 14% of their mean size (0.09 eV without RPBE)", "signs": "agree"}, "rates": {"about": "By transition-state theory, at kT/h over the highest in free energy of the top and the two sides, with no tunnelling, diffusion or count of equivalent paths. Where two fragments meet, a constant is per site, and is to be multiplied by both coverages. The adsorbate's atoms vibrate harmonically on a rigid slab, with imaginary modes and those under 50 cm⁻¹ raised to that, which understates the entropy of what is loosely bound.", "°C": [200, 300, 400], "forward": {"rev-vdW-DF2_zero_point_change_to_the_top_eV": -0.04, "rev-vdW-DF2_prefactor_over_the_top_at_300_°C_per_s": "6.7e+12", "log10_rate_constant_per_s": {"rev-vdW-DF2": [-0.7, 1.7, 3.4], "r²SCAN+rVV10": [-1.6, 1.0, 2.8], "optB88-vdW": [-1.5, 1.0, 2.8], "RPBE": [-1.7, 0.9, 2.7], "range": [1.0, 0.8, 0.7], "range_without_RPBE": [0.9, 0.7, 0.6]}}, "backward": {"rev-vdW-DF2_zero_point_change_to_the_top_eV": -0.17, "rev-vdW-DF2_prefactor_over_the_top_at_300_°C_per_s": "1.4e+11", "log10_rate_constant_per_s": {"rev-vdW-DF2": [-11.2, -7.3, -4.5], "r²SCAN+rVV10": [-11.1, -7.2, -4.4], "optB88-vdW": [-11.4, -7.5, -4.7], "RPBE": [-12.6, -8.4, -5.5], "range": [1.5, 1.2, 1.1], "range_without_RPBE": [0.3, 0.3, 0.3]}}}, "in_rev-vdW-DF2": {"apart": {"Zr(CH3CH(CH2)CH3)Cp2Cl*": "Cl to 1 Al", "H*": "H to 2 Al", "ZrCp2Cl*": "Zr to 1 Al; Cl to 1 Al", "CH3CH(CH3)CH3*": "no bond to the slab"}, "along_the_path": {"before": {"eV_against_the_top_on_the_structures_mesh": -1.15, "parting_Zr1–C2_Å": 2.27, "forming_C2–H36_Å": 3.05, "bonded": "Cl to 1 Al; H to 2 Al"}, "top": {"eV_against_the_top_on_the_structures_mesh": 0.0, "parting_Zr1–C2_Å": 2.46, "forming_C2–H36_Å": 1.53, "bonded": "Cl to 1 Al; H to 1 Al"}, "after": {"eV_against_the_top_on_the_structures_mesh": -0.86, "parting_Zr1–C2_Å": 2.87, "forming_C2–H36_Å": 1.1, "bonded": "Cl to 1 Al"}}, "at_the_top": {"bonds_to_the_slab_Å": {"Cl35–Al(s)": [2.49], "H36–Al(s)": [2.01]}, "own_bonds_Å": {"Zr1–C2": 2.46, "C2–C5": 1.53, "C5–C7": 1.53, "C5–C11": 1.54, "Zr1–C15": 2.46, "Zr1–C17": 2.47, "C15–C17": 1.43, "Zr1–C19": 2.56, "C17–C19": 1.42, "Zr1–C21": 2.58, "C19–C21": 1.41, "Zr1–C23": 2.52, "C15–C23": 1.42, "C21–C23": 1.42, "Zr1–C25": 2.51, "Zr1–C27": 2.51, "C25–C27": 1.42, "Zr1–C29": 2.52, "C27–C29": 1.42, "Zr1–C31": 2.5, "C29–C31": 1.42, "Zr1–C33": 2.5, "C25–C33": 1.41, "C31–C33": 1.43, "Zr1–Cl35": 2.53}, "bader_charge_e": -0.51, "bader_charges_e": {"Zr1": 1.87, "C2": -0.34, "C5": 0.1, "C7": 0.02, "C11": 0.01, "C15": -0.16, "C17": -0.17, "C19": -0.12, "C21": -0.14, "C23": -0.16, "C25": -0.13, "C27": -0.16, "C29": -0.14, "C31": -0.16, "C33": -0.15, "Cl35": -0.79}, "work_function_eV": {"clean": 4.21, "with_it": 3.36}, "largest_move_of_a_slab_atom_Å": 0.11, "wavenumbers_cm-1": "1278i 22 23 26 35 43 55 63 77 86 105 118 127 138 150 165 183 227 234 246 261 271 274 302 312 330 337 375 389 485 585 595 597 600 604 776 779 784 792 795 801 818 829 830 830 833 841 860 874 883 890 898 913 920 938 1001 1003 1007 1012 1025 1052 1054 1055 1059 1094 1102 1117 1121 1152 1157 1248 1251 1287 1303 1342 1347 1355 1357 1360 1368 1374 1422 1423 1424 1428 1432 1434 1445 1447 2882 2911 2913 2929 2981 2988 3000 3011 3016 3103 3112 3128 3129 3136 3140 3142 3152 3154 3160", "structure_Å": "Zr1 0.00 0.00 4.12; C2 -0.64 -2.01 2.87; H3 0.37 -1.78 2.51; H4 -1.46 -1.32 2.61; C5 -0.94 -3.29 3.66; H6 -0.98 -3.05 4.74; C7 0.16 -4.34 3.47; H8 -0.01 -5.20 4.14; H9 1.17 -3.94 3.67; H10 0.16 -4.74 2.44; C11 -2.31 -3.89 3.29; H12 -2.30 -4.27 2.25; H13 -3.12 -3.14 3.36; H14 -2.55 -4.73 3.95; C15 1.65 -0.32 5.92; H16 1.30 -0.28 6.94; C17 2.11 0.78 5.13; H18 2.17 1.82 5.45; C19 2.53 0.26 3.88; H20 2.93 0.85 3.05; C21 2.31 -1.13 3.87; H22 2.53 -1.80 3.04; C23 1.75 -1.50 5.13; H24 1.49 -2.51 5.44; C25 -1.68 1.71 4.86; H26 -1.55 2.73 4.51; C27 -2.41 0.69 4.19; H28 -2.95 0.80 3.25; C29 -2.32 -0.50 4.97; H30 -2.80 -1.45 4.75; C31 -1.51 -0.22 6.10; H32 -1.25 -0.92 6.88; C33 -1.12 1.15 6.03; H34 -0.50 1.68 6.75; Cl35 0.17 1.72 2.26; H36 -0.78 -2.59 1.46; Al(s) 0.19 1.44 -0.21; Al(s) -2.05 -2.24 -0.05"}}, "notes": ["Whatever has over nine atoms other than H is in a wider cell than the rest. Each energy is taken against its own cell's clean slab."], "run_times": ["a search for a fragment's poses with the learned potential PET-MAD (175 atoms): 2,625 s on 16 vCPUs (Intel Xeon).", "a search for a step's saddles with the learned potential PET-MAD (176 atoms): 5,997 s on 16 vCPUs (Intel Xeon).", "rev-vdW-DF2 search for a saddle and its ends in our DFT code, with the learned potential PET-MAD choosing the steps (176 atoms): 2,360 s on 16 vCPUs (AMD EPYC).", "rev-vdW-DF2 relaxation of a slab in our DFT code (140 atoms): 65 s on 16 vCPUs (AMD EPYC).", "rev-vdW-DF2 single point on a slab in our DFT code, with a search for lower electronic states, 3 runs (140 to 176 atoms): 97 to 773 s each on 16 vCPUs (AMD EPYC, Intel Xeon).", "r²SCAN+rVV10 single point on a slab in our DFT code, with a search for lower electronic states, 2 runs (140 to 176 atoms): 171 to 175 s each on 16 vCPUs (AMD EPYC).", "optB88-vdW single point on a slab in our DFT code, with a search for lower electronic states, 2 runs (140 to 176 atoms): 56 to 88 s each on 16 vCPUs (AMD EPYC).", "RPBE single point on a slab in our DFT code, with a search for lower electronic states, 2 runs (140 to 176 atoms): 41 to 48 s each on 16 vCPUs (AMD EPYC).", "searches for saddles and their ends with a learned potential, and not DFT (176 atoms): 26 s on one shared H100.", "rev-vdW-DF2 force constants of an adsorbate by finite differences in our DFT code, 6 runs (176 atoms): 1,166 to 4,220 s each on 16 vCPUs (AMD EPYC, Intel Xeon)."]}